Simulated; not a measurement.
{"formula": "K3Nd(C2O4)3·3H2O", "space_group": "P-1", "property": "orbital make-up of the electronic states", "method": {"name": "r²SCAN+rVV10, with Löwdin's projections of the states", "program": "our DFT code", "known_error": "In our tests on 61 crystals, our DFT code and VASP agreed within 0.05 eV on a centre and 1 point on a share nine times in ten, but another choice of orbitals often changes a share by 10 to 60% of itself, and typically moves a centre by 0.1 eV, or by 0.3 for an early metal's d and 0.7 for a metal's p."}, "notes": ["Our DFT code projects the states on free atoms' orbitals, made orthogonal by Löwdin's method, and our own script averages over energy, so counts and shares are approximate.", "A shell's centre is the mean energy of the middle 80% of its filled states, over all its element's atoms, and its marks are the means around their 10% and 90% points. Its count includes its share of the bonds, so a formally empty shell has one too.", "Energies are from the valence-band top, and states are counted down to −12 eV, or −17 for K 3p. A shell may have gaps between its marks, so its centre is a mean and needn't be a level. Weight in a distant band can pull a mark far out, and the centre too.", "The shares of the highest filled and the lowest empty state are means over any states that are degenerate with them. Those within 0.3 eV can differ, since a flatter band nearby can outweigh that state.", "The rest of the states lies in shells that aren't named, such as most elements' outer s, or in no orbital, as between the atoms. Most metals' empty p shells aren't projected on, so their neighbours' counts and shares take in part of that weight.", "The d shell of Nd is wide enough to take in part of the neighbours' states, so its weight in the filled states can be too high.", "The remaining notes are on the crystal's structure and ground state.", "Nd is calculated as trivalent, with its 4f electrons held in the core, so their moment and levels are left out. Its PAW file is pslibrary's, regenerated with an added f projector that was set by agreement with VASP.", "The gap in r²SCAN+rVV10 is usually too narrow, but the 4f levels that are left out, above all Pr's and Tb's, can really lie inside a wide gap, and make the real one narrower still."], "caution": "Some of these results are doubtful; see the notes after them.", "structure": {"cell": {"a": 8.405, "b": 9.261, "c": 9.626, "alpha": 97.77, "beta": 90, "gamma": 95.8}, "sites": [["K", "2i", 0.0472, 0.3137, 0.387], ["K", "2i", 0.2932, 0.1385, 0.1105], ["K", "2i", 0.3438, 0.7905, 0.3027], ["Nd", "2i", 0.2317, 0.3544, 0.7732], ["H", "2i", 0.1383, 0.8557, 0.9747], ["H", "2i", 0.2731, 0.101, 0.5289], ["H", "2i", 0.2728, 0.7616, 0.9967], ["H", "2i", 0.3775, 0.2363, 0.4933], ["H", "2i", 0.3764, 0.0103, 0.7964], ["H", "2i", 0.4289, 0.8859, 0.6898], ["C", "2i", 0.0353, 0.4594, 0.0568], ["C", "2i", 0.0356, 0.9281, 0.3215], ["C", "2i", 0.0696, 0.0194, 0.7912], ["C", "2i", 0.3259, 0.6183, 0.5985], ["C", "2i", 0.4701, 0.5769, -0.0005], ["C", "2i", 0.4929, 0.5806, 0.6474], ["O", "2i", 0.0005, 0.798, 0.3466], ["O", "2i", 0.0084, 0.5068, 0.8192], ["O", "2i", 0.026, 0.9005, 0.8328], ["O", "2i", 0.1302, 0.367, 0.0171], ["O", "2i", 0.1476, 0.0161, 0.375], ["O", "2i", 0.1938, 0.1036, 0.8324], ["O", "2i", 0.2139, 0.5142, 0.5906], ["O", "2i", 0.2136, 0.8374, 0.0466], ["O", "2i", 0.3112, 0.7442, 0.573], ["O", "2i", 0.3404, 0.1863, 0.5738], ["O", "2i", 0.3516, 0.5849, 0.9232], ["O", "2i", 0.3904, 0.3244, 0.3506], ["O", "2i", 0.4554, 0.3163, 0.925], ["O", "2i", 0.4707, 0.9642, 0.7631], ["O", "2i", 0.4954, 0.4544, 0.682]], "relaxed_in": "r²SCAN+rVV10", "starting_structure": "a calculated one from the Materials Project"}, "values": {"filled_shells": {"K 3p": {"electrons_per_atom": 6.0, "centre_eV": -11.14, "lower_mark_eV": -11.3, "upper_mark_eV": -10.9}, "Nd 5d": {"electrons_per_atom": 1.2, "centre_eV": -3.9, "lower_mark_eV": -7.3, "upper_mark_eV": -0.9}, "H 1s": {"electrons_per_atom": 0.4, "centre_eV": -6.65, "lower_mark_eV": -7.7, "upper_mark_eV": -3.8}, "C 2p": {"electrons_per_atom": 1.9, "centre_eV": -6.22, "lower_mark_eV": -10.4, "upper_mark_eV": -2.7}, "O 2p": {"electrons_per_atom": 4.8, "centre_eV": -3.16, "lower_mark_eV": -6.9, "upper_mark_eV": -0.6}}, "shares_within_0.3_eV_of_the_valence_band_top_percent": {"O 2p": 85, "C 2p": 7, "Nd 5d": 1, "the rest": 7}, "shares_within_0.3_eV_of_the_conduction_band_bottom_percent": {"C 2p": 48, "O 2p": 47, "Nd 5d": 1, "the rest": 4}, "shares_of_the_highest_filled_state_percent": {"O 2p": 82, "C 2p": 9, "the rest": 9}, "shares_of_the_lowest_empty_state_percent": {"O 2p": 47, "C 2p": 47, "Nd 5d": 1, "the rest": 5}}, "ground_state": {"method": "r²SCAN+rVV10", "program": "our DFT code", "energy_above_hull_meV_per_atom": 54, "magnetic_order_without_4f_moments": "none"}, "notes_on_the_results": {"notes": ["What a shell has below the lowest energy that is counted, as in the 2s bands of N, O and F, is left out, so its count can be short. That limit may run through a band here, so the marks and centres of C 2p may depend on it.", "The highest energy at which K 3p holds most of the states is −10.93 eV, and the next band begins 0.20 eV above that."]}, "run_times": {"this_property": ["Our DFT code, r²SCAN+rVV10 single point with density of states (62 atoms, 3×3×3 k-mesh, 252-point k-mesh for the density of states): 3.6 min on 16 vCPUs (AMD EPYC)."]}}